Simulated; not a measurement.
{"formula": "C4H5N3", "space_group": "C2/c", "property": "spin–orbit splittings at the band edges", "method": {"name": "r²SCAN with spin–orbit coupling", "program": "dft", "known_error": "In our tests on 11 semiconductors with no atom heavier than tellurium, r²SCAN's split-off energies were typically 5% under the measured ones (in Carrier and Wei, arXiv:cond-mat/0403409), while its gaps are usually too narrow, and its spin splittings have had only one test against measurement (Sakano et al., arXiv:1205.3005)."}, "notes": ["The bands, and so the gap, were made self-consistent with spin–orbit coupling, with no atom moved.", "The crystal has an inversion, which with time reversal keeps every level twofold, so no band's spins are split.", "Coordinates of k are in the reciprocal axes of the conventional cell.", "The remaining notes are on the crystal's structure and ground state.", "In a crystal of molecules, the gap in r²SCAN+rVV10 was typically 35 to 45% narrower than by G₀W₀ in our tests."], "caution": "The crystal's structure or ground state is in some doubt; see the notes after the results.", "structure": {"cell": {"a": 7.455, "b": 10.02, "c": 6.499, "beta": 119.75}, "sites": [["C", "4e", 0, 0.0989, 0.25], ["C", "4e", 0, 0.3688, 0.25], ["C", "8f", 0.1382, 0.2928, 0.2089], ["H", "4e", 0, -0.0093, 0.25], ["H", "8f", 0.1162, 0.4455, 0.7461], ["H", "8f", 0.2503, 0.3422, 0.1739], ["N", "4e", 0, 0.503, 0.25], ["N", "8f", 0.1383, 0.1602, 0.2098]], "relaxed_in": "r²SCAN+rVV10", "starting_structure": "a measured one from the Crystallography Open Database"}, "values": {"r²SCAN_gap_without_the_coupling_eV": 2.89, "r²SCAN_gap_with_the_coupling_eV": 2.89, "valence_top_at": "near k = (0, 0.67, 0)", "conduction_bottom_at": "near k = (0.25, 0, −0.35)", "valence_spin_splitting_meV": 0, "valence_spin_splitting_coefficient_α_eV_Å": 0, "conduction_spin_splitting_meV": 0, "conduction_spin_splitting_coefficient_α_eV_Å": 0}, "ground_state": {"method": "r²SCAN+rVV10", "program": "dft", "energy_above_hull_meV_per_atom": 179, "magnetic_order": "none"}, "notes_on_the_results": {"notes": ["Without the coupling, neither edge is a threefold level that lies clear of the other bands, so no split-off energy is given.", "The remaining notes are on the crystal's structure and ground state.", "Its volume ends 8% smaller than in the measured structure from which it began. The calculation leaves out thermal and zero-point expansion.", "Learned potentials relaxed some other structures of this formula and put them higher, and DFT didn't calculate them, so one may still be lower."]}, "run_times": {"this_property": ["r²SCAN single point (24 atoms, 45 k-points): 7 s on 4 vCPUs (AMD EPYC).", "r²SCAN single point (24 atoms, 200 k-points): 8 s on 16 vCPUs (AMD EPYC).", "r²SCAN single point with band energies, 2 runs (24 atoms, 45 k-points): 8 s (bands at 41 k-points) and 13 s (bands at 99 k-points) on 16 vCPUs (AMD EPYC).", "r²SCAN single point with band energies (24 atoms, 45 k-points, bands at 25 k-points): 10 s on 4 vCPUs (AMD EPYC).", "r²SCAN+SOC single point with band energies (24 atoms, 45 k-points, with a search for the band edges over many further k-points): 14 s on 16 vCPUs (AMD EPYC).", "Together these used 13 vCPU-minutes."]}}